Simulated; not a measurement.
{"formula": "Tl4HfTe4", "space_group": "R-3", "property": "relaxed structure and formation energy", "method": {"name": "r²SCAN+rVV10", "program": "our DFT code", "known_error": "On compounds with a large volume per atom in our tests, it missed measured formation enthalpies by 0.06 eV per atom and volumes by 1.7% on average. Its competing phases and elements may have used any of our builds. Put on one zero, their energies agreed within 0.13 meV per atom in nine of ten, but about one magnetic run in fifty ended in another state."}, "notes": ["A learned potential took the relaxation's first steps, and DFT finished it. No distortion of lower symmetry was looked for, except any that an order of spins or orbitals brings, so the crystal may be unstable against one.", "The values with spin–orbit coupling rest on a further run, with no atom moved. All the others leave it out. In our tests on six compounds, our DFT code and VASP differed by 0.01 eV per atom on average in the coupling's effect on the formation energy.", "The hull is built from a list of measured and predicted phases of these elements, in the same method. Most of those were relaxed by a learned potential and then loosely by DFT, which in a few left the potential's cell as it was.", "In our tests the cohesive energies of 22 transition metals missed by 0.4 eV per atom on average, and a compound carries its elements' errors in proportion.", "Without spin–orbit coupling, which lowers free atoms of Tl, Pb, Bi and Po, the cohesive energy is too high.", "A label such as Tl1 counts that element's sites, in the structure's order.", "The formation energy is relative to hcp Tl, hcp Hf and trigonal Te.", "Our list of phases has no other structure of this formula, so none was compared.", "Without spin–orbit coupling, a narrow gap in r²SCAN+rVV10 of a compound of Sb, Te, Hg or Tl can be too wide as well as too narrow.", "With spin–orbit coupling a gap in r²SCAN+rVV10 is usually too narrow, so it needn't be nearer the real one than the gap without."], "caution": "Some of these results are doubtful; see the notes after them.", "structure": {"cell": {"a": 14.659, "c": 14.183}, "sites": [["Tl", "18f", 0.051, 0.4403, 0.5778], ["Tl", "18f", 0.0631, 0.2585, 0.4249], ["Hf", "3a", 0, 0, 0], ["Hf", "6c", 0, 0, 0.2554], ["Te", "18f", 0.0348, 0.1731, 0.1235], ["Te", "18f", 0.0435, 0.1883, 0.6503]], "relaxed_in": "r²SCAN+rVV10", "before_relaxation": {"source": "a calculated one from the Materials Project", "space_group": "R-3", "cell": {"a": 14.861, "c": 14.35}, "sites": [["Tl", "18f", 0.0536, 0.4425, 0.5779], ["Tl", "18f", 0.0631, 0.255, 0.426], ["Hf", "3a", 0, 0, 0], ["Hf", "6c", 0, 0, 0.255], ["Te", "18f", 0.0336, 0.1702, 0.123], ["Te", "18f", 0.0436, 0.1859, 0.6512]]}}, "values": {"formation_energy_eV_per_atom": -0.567, "energy_above_hull_meV_per_atom": 0, "cohesive_energy_eV_per_atom": 3.47, "band_gap_eV": 0.58, "density_g_per_cm3": 8.53, "volume_Å3_per_atom": 32.59, "magnetic_order": "none", "formation_energy_with_spin_orbit_eV_per_atom": -0.515, "band_gap_with_spin_orbit_eV": 0.42, "dimensions_of_bonding": 3, "is_polar": false, "nearest_neighbours_Å": {"Hf–Te": 2.84, "Tl–Te": 3.22}, "neighbours": {"Tl1": "7 Te at 3.34 to 3.92 Å and 3 Tl (1 at 3.51, 1 at 3.58 and 1 at 3.68 Å)", "Tl2": "5 Te (3 at 3.22 to 3.33 and 2 at 3.75 to 3.83 Å) and 3 Tl (1 at 3.51, 1 at 3.68 and 1 at 3.76 Å) [1 more Te at 4.13 Å]", "Hf1": "6 Te at 2.91 Å and 2 Hf at 3.62 Å [HfTe₆ octahedron]", "Hf2": "6 Te (3 at 2.84 and 3 at 2.98 Å) and 1 Hf at 3.62 Å [HfTe₆ octahedron, angles 85 to 100°]", "Te1": "2 Hf at 2.91 and 2.98 Å (76° apart) and 5 Tl at 3.34 to 3.83 Å", "Te2": "1 Hf at 2.84 Å and 7 Tl at 3.22 to 3.92 Å"}, "shortest_distances_of_other_pairs_Å": {"Tl–Hf": 4.0}, "lowest_mixture_of_other_formulas": [{"formula": "Tl2HfTe3", "space_group": "P2_1/m", "share_of_atoms": 0.667, "formation_energy_eV_per_atom": -0.669, "structure_is_by_analogy": true}, {"formula": "Tl2Te", "space_group": "C2/c", "share_of_atoms": 0.333, "formation_energy_eV_per_atom": -0.342, "structure_is_from": "the Materials Project"}], "energy_above_that_mixture_meV_per_atom": -7}, "notes_on_the_results": {"notes": ["Through its 7 Te, Tl1 shares faces with 4 Tl and 2 Hf, edges with 5 Tl and 1 Hf, and corners with 11 Tl and 3 Hf. Through its 5 Te, Tl2 shares a face with 1 Tl, edges with 6 Tl and 2 Hf, and corners with 13 Tl (Tl–Te–Tl 97 to 161°) and 2 Hf. Through its 6 Te, Hf1 shares faces with 6 Tl and 2 Hf, and corners with 12 Tl. Through its 6 Te, Hf2 shares faces with 3 Tl and 1 Hf, edges with 9 Tl, and corners with 9 Tl.", "No moments survive from a start with parallel spins.", "Whether the band gap is direct is left open, since the calculated cell is nearly 2 copies of a smaller one, whose bands it folds together.", "Spin–orbit coupling changes the gap by at most a third, and on average narrows the direct gaps by under a third of the least one, so the bands are taken not to be inverted by it. Its band edges weren't searched for again with spin–orbit coupling, so its gap with that may be too wide."]}, "run_times": {"relaxation_and_ground_state": ["Our DFT code, r²SCAN+rVV10 single point, 2 runs (27 atoms, 3×3×3 k-mesh): 16 s and 96 s (spin-polarised) on 4 vCPUs.", "Our DFT code, r²SCAN+rVV10 single point (27 atoms, 4×4×4 k-mesh): 12 s on 16 vCPUs (AMD EPYC).", "Our DFT code, r²SCAN+rVV10 relaxation (27 atoms, 3×3×3 k-mesh, 7 steps): 43 s on 4 vCPUs (AMD EPYC 9R45).", "Our DFT code, r²SCAN+rVV10 relaxation (27 atoms, 54 k-points, 2 steps): 38 s on 16 vCPUs (Intel Xeon).", "Our DFT code, r²SCAN+rVV10 single point with band energies, 2 runs (27 atoms, 54 k-points): 84 s (bands at 51 k-points) and 1.7 min (bands at 32 k-points) on 4 vCPUs (Intel Xeon 6975P-C).", "Our DFT code, r²SCAN+rVV10+SOC single point with band energies (27 atoms, 3×3×3 k-mesh, bands at 9 k-points): 36 s on 16 vCPUs (AMD EPYC).", "Together these used 46 vCPU-minutes."]}}